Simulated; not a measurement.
{"material": "amorphous Ge₃₄Ti₃₄Ta₃₂ oxide", "family": "optical oxide films and glasses", "design": {"base": "Ta", "second": "Ge", "second_percent": 34, "third": "Ti", "third_percent": 34, "fourth": null, "fourth_percent": 0}, "nominal_atomic_percent": {"Ge": 10.76, "O": 68.35, "Ta": 10.13, "Ti": 10.76}, "method": "One cell of this glass, which learned potentials quenched from the melt and DFT then relaxed. One cell's values scatter about the glass's. Springs kept the hot anions from pairing. So fast a quench leaves more disorder than a real glass has, and the composition may really crystallise or unmix. VASP then calculated the cells in r²SCAN+rVV10 at one k-point, without spin. A cell counts as relaxed if no force is over 0.15 eV/Å. A learned potential proposes how the ions follow a strain or a field, and directions in which it slides are pinned. That can leave one cell's modulus a fifth too high. The moduli are Voigt's averages, an upper bound. Neighbours are counted within 1.32 times the cation's usual distance to its three nearest anions, and their means are over the cations. The mean bond length averages each kind of bond's median. The formation energy is from the elements' crystals and molecules, whose runs had their own cutoff and k-meshes, with no correction. The electrons' responses are plain r²SCAN's. The spectrum is of independent electrons on a finer mesh, with the empty bands raised by HSE06's shift. Tauc's line is fitted where α is 30,000 to 200,000 per cm, and no gap is given where it ends well below the cells' lowest transitions. The index is at 633 nm, from ε∞ in a finite field, with that spectrum's dispersion.", "check_against_measurements": {"summary": "Against measurements on dense films and bulk glasses of oxides and oxynitrides, this method's mean error, and its root-mean-square error in a change, were: density 1% low and 5% (45 cases); Young's modulus 18% low and 21% (29 cases); index 1% high and 3% (34 cases); dielectric constant κ 3% low and 37% (76 cases); Tauc gap 13% low and 23% (31 cases, and 1 with no value). Over amorphous materials of all sorts, they were 1% high and 2% for 50 bond lengths, and 1% high and 13% for 53 coordination numbers. No formation energy or thermal conductivity was compared.", "properties": {"density": {"bar": "met", "least_change_taken_as_resolved": "12%"}, "Young's modulus": {"bar": "missed, with an error in a change of 21% (23% among films), against a bar of 11% and 64% for predicting no change", "least_change_taken_as_resolved": "26%"}, "refractive index": {"bar": "missed, with an error in a change of 4.1% among films, against a bar of 3.5% and 19% for predicting no change", "least_change_taken_as_resolved": "7%"}, "dielectric constant κ": {"bar": "missed, with an error in a change of 37% (45% among films), against a bar of 15% and 90% for predicting no change", "least_change_taken_as_resolved": "57%"}, "Tauc gap": {"bar": "missed, with an error in a change of 23%, against a bar of 9% and 39% for predicting no change", "least_change_taken_as_resolved": "26%"}, "mean bond length": {"bar": "missed, with an error in a change of 2.7% among films, against a bar of 2% and 22% for predicting no change", "least_change_taken_as_resolved": "4%"}, "mean coordination number": {"bar": "missed, with an error in a change of 13% (15% among films), against a bar of 10% and 69% for predicting no change", "least_change_taken_as_resolved": "17%"}}}, "atoms_in_the_cell": {"Ge": 11, "O": 69, "Ta": 10, "Ti": 11}, "density_g_per_cm3": 4.804, "youngs_modulus_gpa": 77.07, "mean_coordination": 5.0, "mean_bond_length_angstrom": 1.879, "formation_energy_ev_per_atom": -2.652, "static_dielectric_constant": 13.51, "refractive_index": 1.959, "tauc_gap_ev": 4.537, "bulk_modulus_gpa": 53.121, "shear_modulus_gpa": 30.627, "electronic_dielectric_constant": 3.685, "hse06_gap_between_levels_at_gamma_ev": 4.338, "failures": [], "structure_from_the_learned_potential": {"cubic_cell_side_angstrom": 11.343, "positions_angstrom": {"Ge": [[7.28, 6.413, 3.301], [6.452, 4.06, 1.611], [9.118, 7.801, 7.101], [3.896, 9.469, 7.625], [2.304, 6.577, 1.681], [10.322, 11.21, 2.207], [1.961, 2.516, 6.256], [5.353, 7.711, 5.545], [6.757, 0.731, 4.855], [1.632, 0.481, 3.724], [6.876, 6.7, 9.308]], "O": [[2.596, 1.53, 4.915], [11.156, 10.562, 5.877], [9.891, 0.55, 7.777], [6.926, 7.538, 4.732], [5.669, 3.235, 6.929], [0.687, 0.763, 10.756], [9.752, 6.421, 6.205], [2.078, 10.244, 4.295], [7.447, 2.204, 4.18], [3.416, 8.648, 9.082], [4.332, 8.505, 4.375], [0.609, 5.615, 3.834], [3.352, 5.726, 2.74], [1.841, 7.987, 2.68], [2.806, 1.011, 2.468], [9.992, 3.816, 0.098], [5.049, 3.129, 2.062], [9.549, 1.066, 10.37], [6.466, 5.944, 1.712], [5.38, 1.708, 9.208], [5.118, 8.589, 1.092], [5.129, 1.215, 4.152], [7.54, 10.86, 9.062], [1.734, 4.172, 5.86], [7.715, 4.401, 5.991], [7.557, 9.041, 11.203], [9.951, 8.119, 3.546], [8.741, 4.466, 8.992], [6.83, 3.815, 11.228], [6.326, 5.3, 8.477], [8.697, 9.002, 5.866], [2.651, 10.088, 0.248], [5.352, 8.713, 6.971], [9.993, 9.987, 9.805], [0.06, 1.156, 4.169], [3.719, 1.173, 0.15], [0.88, 2.582, 1.059], [4.162, 3.832, 4.64], [2.714, 6.643, 5.19], [8.5, 0.478, 5.773], [10.624, 8.335, 7.806], [9.711, 2.833, 5.43], [0.511, 1.8, 6.89], [5.621, 7.453, 10.299], [7.03, 0.528, 0.276], [2.062, 3.498, 3.207], [7.806, 7.705, 8.202], [0.944, 5.554, 1.215], [0.741, 11.107, 2.12], [8.917, 5.782, 3.763], [5.118, 6.062, 6.046], [5.012, 10.323, 10.329], [9.523, 10.252, 1.016], [7.792, 2.226, 8.183], [10.311, 3.682, 3.169], [7.611, 8.045, 2.475], [7.909, 6.371, 10.76], [2.889, 7.233, 0.179], [3.18, 2.393, 7.483], [2.529, 9.005, 6.572], [6.877, 10.454, 4.129], [3.981, 11.175, 7.689], [0.574, 7.991, 5.338], [6.59, 4.825, 3.899], [6.224, 0.63, 6.566], [8.051, 3.72, 2.19], [9.834, 1.467, 1.713], [9.471, 10.673, 3.622], [0.972, 10.48, 8.405]], "Ta": [[10.389, 1.123, 5.834], [8.568, 3.724, 4.105], [2.423, 8.396, 4.415], [0.611, 9.373, 6.96], [5.367, 0.693, 10.753], [0.558, 4.001, 2.264], [8.43, 10.653, 10.819], [3.855, 8.753, 10.935], [8.32, 9.23, 4.02], [10.632, 6.743, 4.54]], "Ti": [[8.454, 4.547, 10.726], [6.627, 7.745, 0.665], [10.573, 2.088, 0.211], [10.918, 0.032, 9.312], [7.418, 3.951, 7.74], [5.676, 4.447, 5.543], [2.071, 0.44, 0.667], [7.942, 0.571, 7.654], [4.004, 2.322, 3.385], [2.576, 5.031, 4.44], [4.739, 1.527, 7.526]]}}, "structure_relaxed_by_dft": {"cubic_cell_side_angstrom": 11.358, "positions_angstrom": {"Ge": [[7.301, 6.422, 3.299], [6.455, 4.07, 1.608], [9.114, 7.817, 7.103], [3.9, 9.487, 7.633], [2.307, 6.596, 1.684], [10.343, 11.23, 2.225], [1.948, 2.52, 6.268], [5.373, 7.718, 5.556], [6.769, 0.737, 4.861], [1.639, 0.474, 3.737], [6.866, 6.689, 9.326]], "O": [[2.596, 1.535, 4.927], [11.146, 10.563, 5.893], [9.887, 0.531, 7.78], [6.944, 7.549, 4.727], [5.7, 3.226, 6.922], [0.684, 0.745, 10.781], [9.769, 6.446, 6.201], [2.083, 10.254, 4.323], [7.454, 2.212, 4.176], [3.426, 8.683, 9.104], [4.343, 8.487, 4.375], [0.614, 5.621, 3.815], [3.359, 5.746, 2.753], [1.833, 8.0, 2.691], [2.822, 1.01, 2.484], [10.039, 3.824, 0.111], [5.05, 3.136, 2.067], [9.563, 1.073, 10.384], [6.478, 5.952, 1.716], [5.39, 1.721, 9.207], [5.155, 8.618, 1.096], [5.135, 1.237, 4.168], [7.544, 10.879, 9.091], [1.721, 4.177, 5.854], [7.735, 4.41, 6.003], [7.593, 9.055, 11.217], [9.959, 8.149, 3.566], [8.729, 4.447, 9.037], [6.833, 3.804, 11.237], [6.315, 5.284, 8.494], [8.669, 9.025, 5.881], [2.677, 10.123, 0.268], [5.365, 8.732, 6.979], [10.016, 10.008, 9.821], [0.061, 1.151, 4.187], [3.715, 1.203, 0.147], [0.895, 2.557, 1.074], [4.161, 3.839, 4.645], [2.701, 6.642, 5.212], [8.503, 0.467, 5.779], [10.614, 8.363, 7.819], [9.71, 2.829, 5.44], [0.501, 1.794, 6.912], [5.621, 7.477, 10.309], [7.054, 0.542, 0.285], [2.073, 3.507, 3.203], [7.801, 7.681, 8.205], [0.963, 5.551, 1.203], [0.751, 11.124, 2.136], [8.942, 5.793, 3.76], [5.143, 6.057, 6.042], [5.016, 10.377, 10.365], [9.536, 10.279, 1.025], [7.817, 2.218, 8.178], [10.33, 3.686, 3.175], [7.641, 8.059, 2.473], [7.9, 6.366, 10.781], [2.903, 7.278, 0.196], [3.191, 2.415, 7.48], [2.538, 9.0, 6.584], [6.878, 10.479, 4.118], [3.979, 11.198, 7.695], [0.573, 8.002, 5.346], [6.613, 4.833, 3.906], [6.23, 0.625, 6.574], [8.065, 3.736, 2.181], [9.857, 1.477, 1.714], [9.478, 10.705, 3.64], [0.977, 10.496, 8.407]], "Ta": [[10.393, 1.113, 5.845], [8.589, 3.724, 4.106], [2.428, 8.4, 4.431], [0.605, 9.372, 6.963], [5.378, 0.738, 10.779], [0.564, 4.002, 2.254], [8.446, 10.698, 10.843], [3.89, 8.782, 10.955], [8.318, 9.244, 4.015], [10.648, 6.753, 4.533]], "Ti": [[8.473, 4.538, 10.766], [6.663, 7.768, 0.661], [10.597, 2.087, 0.206], [10.949, 0.024, 9.315], [7.415, 3.938, 7.745], [5.689, 4.44, 5.53], [2.081, 0.448, 0.68], [7.944, 0.552, 7.661], [4.002, 2.329, 3.389], [2.575, 5.039, 4.446], [4.745, 1.53, 7.525]]}}, "run_times": ["melt and quench on the learned potential PET-MAD-S 1.6 (with VASP's single points, to correct its pressure), 6 runs (98 to 101 atoms): 8,065 to 34,703 s each on 4 vCPUs (AMD EPYC, Intel Xeon).", "r²SCAN+rVV10 relaxation in VASP, 6 runs (98 to 101 atoms): 588 to 3,492 s each on 16 vCPUs (AMD EPYC, Intel Xeon).", "r²SCAN response to a field in VASP, 4 runs (101 atoms): 2,905 to 4,115 s each on 16 vCPUs (AMD EPYC).", "r²SCAN+rVV10 force constants in VASP, 4 runs (101 atoms): 1,153 to 1,475 s each on 16 vCPUs (AMD EPYC, Intel Xeon).", "r²SCAN+rVV10 elastic constants in VASP, 5 runs (98 to 101 atoms): 2,024 to 2,938 s each on 16 vCPUs (AMD EPYC, Intel Xeon).", "HSE06 levels in VASP, 4 runs (101 atoms): 378 to 484 s each on 16 vCPUs (AMD EPYC, Intel Xeon).", "r²SCAN optical spectrum in VASP, 4 runs (101 atoms): 697 to 969 s each on 16 vCPUs (AMD EPYC, Intel Xeon).", "r²SCAN response to a field in VASP (again, by damped steps, as the Born charges had missed their sum rule), 2 runs (101 atoms): 2,538 to 3,798 s each on 16 vCPUs (AMD EPYC, Intel Xeon).", "r²SCAN+rVV10 elastic constants in VASP, with no result: 1,837 s on 16 vCPUs (Intel Xeon)."]}